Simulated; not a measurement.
{"formula": "NaLiCu2O4", "space_group": "Cm", "property": "effective masses", "method": {"name": "r²SCAN without spin–orbit coupling or phonons, as the bare bands' conductivity masses, averaged over each edge's carriers at 300 K", "program": "The DFT code and BoltzTraP2 26.3.1"}, "notes": ["A carrier's mass is the harmonic mean over directions.", "The distance to the next band is the least at one k-point, among the states within 0.1 eV of the edge.", "Values are capped at 50 mₑ. A heavier mass is only rough, and the interpolation's noise can make it far too light.", "Coordinates of k are in the reciprocal axes of the conventional cell."], "caution": "Some of these results are doubtful; see the notes after them.", "structure": {"cell": {"a": 10.227, "b": 2.712, "c": 7.796, "beta": 124.18}, "sites": [["Na", "2a", 0, 0, 0], ["Li", "2a", 0.3003, 0, 0.5597], ["Cu", "2a", 0.134, 0, 0.729], ["Cu", "2a", 0.8361, 0, 0.2207], ["O", "2a", 0.2578, 0, 0.2933], ["O", "2a", 0.4024, 0, 0.1334], ["O", "2a", 0.5353, 0, 0.7724], ["O", "2a", 0.7309, 0, 0.6813]], "relaxed_in": "r²SCAN", "starting_structure": "a calculated one, made by putting other elements into a structure from the Materials Project or the Crystallography Open Database and relaxing it with the learned potential PET-OMat"}, "values": {"electron_mass_mₑ": 1.1, "electron_masses_by_direction_mₑ": {"along b": 0.61, "along a": 0.99, "normal to the ab plane": "over 50"}, "electron_density_of_states_mass_mₑ": 3.7, "effective_density_of_conduction_states_at_300_K_per_cm3": 1.8e+20, "conduction_bottom_at": "near k = (0.99, 0.28, −0.51)", "distance_to_the_next_conduction_band_eV": 0.82, "hole_mass_mₑ": 4.4, "hole_masses_by_direction_mₑ": {"along b": 1.6, "at 3° from a": 25, "at 3° from the normal to the ab plane": "over 50"}, "hole_density_of_states_mass_mₑ": 12, "effective_density_of_valence_states_at_300_K_per_cm3": 1.1e+21, "valence_top_at": "near k = (0, 0.48, 0)", "distance_to_the_next_valence_band_eV": 0.59}, "ground_state": {"method": "r²SCAN", "program": "dft", "energy_above_hull_meV_per_atom": 45, "magnetic_order": "none"}, "notes_on_the_results": {"notes": ["Electrons, whose edge lies at a point near k = (0.99, 0.28, −0.51): 0.61 mₑ along b, 0.99 along a and 120 normal to the ab plane, with a harmonic mean of 1.12. Their density-of-states mass, with all bands and valleys, is 3.73 mₑ. At the edge's own wavevector, the next band lies 0.88 eV higher. Among the states within 0.1 eV of the edge, that vertical distance falls to about 0.82 eV.", "Holes, whose edge lies at a point near k = (0, 0.48, 0): 1.59 mₑ along b, 25.1 at 3° from a and 53 at 3° from the normal to the ab plane, with a harmonic mean of 4.36. Their density-of-states mass, with all bands and valleys, is 12.5 mₑ. At the edge's own wavevector, the next band lies 0.67 eV lower. Among the states within 0.1 eV of the edge, that vertical distance falls to about 0.59 eV.", "The gap of these bands, 0.35 eV, is well under HSE06's with spin–orbit coupling, 2.06, but HSE06 can overstate the gaps of such compounds, so either may be the nearer.", "The remaining notes are on the crystal's structure and ground state.", "In r²SCAN, a gap as narrow as this crystal's is often half the real one, or less."], "on_the_method": {"known_error": "We have no test on bands as narrow as its holes', whose masses depend strongly on the functional, and whose real carriers often hop as small polarons."}}, "run_times": {"this_property": ["r²SCAN single point with band energies, 2 runs (8 atoms, 240 k-points): 16 s (bands at 1 k-point) and 36 s (bands at 163 k-points) on 4 vCPUs (Intel Xeon).", "r²SCAN single point with band energies, 4 runs (8 atoms, 240 k-points): from 12 s (bands at 320 k-points) to 14 s (bands at 260 k-points) on 16 vCPUs (Intel Xeon), summing to 53 s.", "BoltzTraP2, band interpolation and Boltzmann transport (8 atoms, 2 bands, 675 irreducible k-points): 10 s on 4 vCPUs (AMD EPYC).", "Together these used 18 vCPU-minutes."]}}